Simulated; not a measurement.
{"formula": "Zr4AlSnC2", "space_group": "P-6m2", "property": "optical response and colour of a metal", "method": {"name": "r²SCAN", "program": "dft", "known_error": "In our tests on 21 metals, its reflectance near 633 nm missed the measured one by 4 percentage points in the median, but by 19 to 28 in copper, TiN and AuAl₂, and in an earlier test by 38 in VN."}, "notes": ["The spectrum is that of independent particles, without local fields or spin–orbit coupling. The free electrons' damping isn't calculated, but taken as 0.1 eV. The transitions between bands are smeared by 0.1 eV, and their lifetimes, which would smooth peaks and dips, are left out.", "A reflectance is a flat surface's at normal incidence, and the colour is that of its mirror reflection in daylight. They and ε are means over polarisations. The film is free-standing and has that mean ε, and the sunlight is AM1.5G. The sphere is far smaller than the wavelength, and a value for a range is a mean over photon energy.", "The lowest plasmon is taken as the first energy at which ε₁ rises through zero with an ε₂ under 2, or under 5 if that zero is sharp. The strongest peak of energy loss can lie far higher. Over 8 eV ε₁ often grazes zero, so the plasmon can be many eV wide, and another zero could have counted. Its energy hasn't been tested against measurement."], "values": {"unscreened_plasma_energy_of_free_electrons_eV": 3.94, "least_unscreened_plasma_energy_over_polarisations_eV": 2.9, "polarisation_of_plasmon_and_onset": "across c", "lowest_plasmon_eV": 16.36, "interband_onset_eV": null, "reflectance_percent": {"450 nm": 45, "550 nm": 45, "633 nm": 46, "650 nm": 47}, "permittivity_at_633_nm": {"ε1": 2.6, "ε2": 15}, "interband_ε2": {"0.5 eV": 32, "0.75 eV": 26, "1 eV": 31, "1.25 eV": 24, "1.5 eV": 21, "2 eV": 15, "3 eV": 14, "5 eV": 11}, "colour_CIELAB": {"L*": 73, "a*": 1, "b*": -1, "C*": 1}, "sunlight_absorbed_by_an_opaque_piece_percent": 48, "daylight_through_a_10_nm_film_percent": 30, "width_of_hyperbolic_range_eV": 0.0, "absorption_of_a_small_sphere_in_water_um2_per_um3": {"400 to 700 nm": 15, "700 to 1350 nm": 5.8}, "mean_interband_ε2_from_800_to_2500_nm": 26}, "structure": {"cell": {"a": 3.35, "c": 14.589}, "sites": [["Zr", "2g", 0, 0, 0.3332], ["Zr", "2h", "1/3", "2/3", 0.1614], ["Al", "1a", 0, 0, 0], ["Sn", "1d", "1/3", "2/3", 0.5], ["C", "2i", "2/3", "1/3", 0.2477]], "relaxed_in": "r²SCAN", "starting_structure": "a calculated one, made by putting other elements into a structure from the Materials Project or the Crystallography Open Database and relaxing it with the learned potential PET-OMat"}, "ground_state": {"method": "r²SCAN", "program": "dft", "energy_above_hull_meV_per_atom": 33, "magnetic_order": "none"}, "notes_on_the_results": {"notes": ["The free electrons' plasma energy is 3.94 eV (4.4 across c and 2.9 along c). The plasmon is given for light polarised across c, where the crystal conducts best. That polarisation's ε₁ first rises through zero at 0.82 eV, but with an ε₂ of 32 that is too damped to count as a plasmon. The lowest zero that is sharp, or has little loss, is the plasmon at 16.36 eV.", "For light polarised across c, the ε₂ of the transitions between bands is already over 1 at 0.3 eV, the lowest energy that is looked at, so no onset is given. A clear window, in which it stays under 1 just above the plasmon, is looked for only where the plasmon lies under 5 eV.", "At 633 nm, depending on the polarisation, it reflects 47% across c and 45% along c, a contrast of 2 points.", "The absorption of a small sphere of it in water has no strong, clear peak between 0.5 and 5 eV, but rises to 45 μm² per μm³ by 5 eV. The sphere's plasmon needs ε₁ near −3.5 and a small ε₂.", "From 3.74 eV to 4.68 eV, ε₁ is negative for one polarisation and positive for another, and that is the widest of several such stretches. But to count as hyperbolic it has to be larger in size than ε₂ in both, and no such range is 0.05 eV wide. Within that stretch it comes nearest at 4.16 eV, where ε is −1.1 + 11i across c and 3.1 + 13i along c."]}, "run_times": {"this_property": ["r²SCAN single point with independent-particle optics (8 atoms, 507 k-points, 101 bands, k·p interpolation between the k-points): 85 s on 4 vCPUs (AMD EPYC)."]}}